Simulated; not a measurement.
{"formula": "Sc8CTe3S3", "space_group": "R-3m", "property": "band gap", "method": {"name": "HSE06, without phonons or spin–orbit coupling, but for the values that name the coupling", "program": "dft", "known_error": "In our tests HSE06 closed several narrow gaps, of up to 0.3 eV, and an optical one of 0.75 eV. A zero can also be false where the real crystal has a lower symmetry."}, "notes": ["The calculation keeps the crystal's symmetry, so it could miss a gap that needs orbitals or charges to order, or atoms to pair."], "values": {"band_gap_eV": 0.0, "band_gap_with_spin_orbit_eV": 0.0}, "structure": {"cell": {"a": 7.544, "c": 19.859}, "sites": [["Sc", "6c", 0, 0, 0.269], ["Sc", "18h", 0.1478, 0.8522, 0.0619], ["C", "3a", 0, 0, 0], ["Te", "9d", 0.5, 0, 0.5], ["S", "9e", 0.5, 0, 0]], "relaxed_in": "r²SCAN", "starting_structure": "a calculated one from the Alexandria database"}, "ground_state": {"method": "r²SCAN", "program": "dft", "energy_above_hull_meV_per_atom": 84, "band_gap_eV": 0.0, "band_gap_with_spin_orbit_eV": 0.0, "magnetic_order": "none"}, "notes_on_the_results": {"notes": ["When HSE06 is made self-consistent with spin–orbit coupling, there is still no gap."]}, "run_times": {"this_property": ["HSE06 single point with band energies (15 atoms, 4×4×4 k-mesh, bands at 6 k-points): 29 s on 16 vCPUs (AMD EPYC).", "r²SCAN+SOC single point with band energies (15 atoms, 108 k-points, with a search for the band edges over many further k-points): 57 s on 16 vCPUs (Intel Xeon).", "HSE06+SOC single point with band energies (15 atoms, 4×4×4 k-mesh, bands at 3 k-points): 5.6 min on 32 vCPUs (Intel Xeon).", "Together these used 3.4 vCPU-hours."]}}